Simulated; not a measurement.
{"formula": "K2Te", "space_group": "Fm-3m", "property": "relaxed structure and formation energy", "method": {"name": "r²SCAN+rVV10", "program": "dft", "known_error": "On compounds with a large volume per atom in our tests, it missed measured formation enthalpies by 0.06 eV per atom and volumes by 1.7% on average. Its competing phases and elements may have used one too. Put on one zero, their energies agreed within 0.13 meV per atom in nine of ten, but about one magnetic run in fifty ended in another state."}, "notes": ["A learned potential took the relaxation's first steps, and DFT finished it. No distortion of lower symmetry was looked for, except any that an order of spins or orbitals brings, so the crystal may be unstable against one.", "The values with spin–orbit coupling rest on a further run, with no atom moved. All the others leave it out.", "The hull is built from a list of measured and predicted phases of these elements, in the same method. Most of those were relaxed by a learned potential and then loosely by DFT, which in a few left the potential's cell as it was.", "The formation energy is relative to bcc K and trigonal Te.", "The gap in r²SCAN+rVV10 is typically 20 to 30% too narrow, by our tests.", "With spin–orbit coupling a gap in r²SCAN+rVV10 is usually too narrow, so it needn't be nearer the real one than the gap without."], "values": {"formation_energy_eV_per_atom": -1.205, "energy_above_hull_meV_per_atom": 0, "cohesive_energy_eV_per_atom": 2.65, "band_gap_eV": 2.54, "gap_is_direct": false, "least_direct_gap_eV": 2.6, "density_g_per_cm3": 2.55, "volume_Å3_per_atom": 44.62, "magnetic_order": "none", "formation_energy_with_spin_orbit_eV_per_atom": -1.2, "band_gap_with_spin_orbit_eV": 2.33, "least_direct_gap_with_spin_orbit_eV": 2.4, "dimensions_of_bonding": 3, "is_polar": false, "nearest_neighbours_Å": {"K–Te": 3.52}, "neighbours": {"K": "4 Te at 3.52 Å [KTe₄ tetrahedron]", "Te": "8 K at 3.52 Å [TeK₈ cube]"}, "lowest_mixture_of_other_formulas": [{"formula": "K5Te3", "space_group": "I4/m", "share_of_atoms": 0.889, "formation_energy_eV_per_atom": -1.177, "structure_is_from": "the Materials Project"}, {"formula": "K", "share_of_atoms": 0.111}], "energy_above_that_mixture_meV_per_atom": -159}, "measured": ["Measured at an unlisted temperature: a = 8.152 Å (Zintl et al., Zeitschrift für Elektrochemie und angewandte physikalische Chemie 40, 588, 1934; COD 1011377). Cells that old were often given in kX units, and so may be 0.2% too short. The relaxed volume is 1.2% smaller.", "The measured melting point is 1193 ± 15 K, by differential thermal analysis (Khabachev and Chuntonov, Journal of Alloys and Compounds, 1998).", "Measured: cohesive energy 2.52 eV per atom (heats of formation).", "Measured: density 2.51 g/cm³ (fluorite, X-ray).", "Measured: density 2.52 g/cm³ (fluorite, pycnometric).", "Measured: volume 45.15 Å³/atom (diffraction).", "Measured: volume 46.50 Å³/atom (diffraction)."], "structure": {"cell": {"a": 8.12}, "sites": [["K", "8c", 0.25, 0.25, 0.25], ["Te", "4a", 0, 0, 0]], "relaxed_in": "r²SCAN+rVV10", "before_relaxation": {"source": "a measured one from the Crystallography Open Database", "space_group": "Fm-3m", "cell": {"a": 8.152}, "sites": [["K", "8c", 0.25, 0.25, 0.25], ["Te", "4a", 0, 0, 0]]}}, "notes_on_the_results": {"notes": ["Another structure of this formula, one built by analogy with a form of Rb₂Te, in space group Pnma, lies 1 meV per atom below the crystal, which counts as a tie, and its volume is about 9% smaller.", "The relaxed crystal is itself among the listed phases, one from the Materials Project, and the Materials Project or the COD lists a sample in its space group.", "No moments survive from a start with parallel spins.", "The band gap is indirect, from L to Γ. The least direct gap lies at Γ."]}, "run_times": {"relaxation_and_ground_state": ["r²SCAN+rVV10 single point, 2 runs (3 atoms, 4×4×4 k-mesh): 3 s (spin-polarised) and 3 s on 4 vCPUs (AMD EPYC).", "r²SCAN+rVV10 relaxation, 2 runs (3 atoms): 4 s (4×4×4 k-mesh, 4 steps) and 4 s (7×7×7 k-mesh, 2 steps) on 4 vCPUs (AMD EPYC).", "r²SCAN+rVV10 single point with band energies, 2 runs (3 atoms, 4×4×4 k-mesh): 3 s (bands at 12 k-points) and 4 s (bands at 33 k-points) on 4 vCPUs.", "r²SCAN+rVV10+SOC single point with band energies (3 atoms, 4×4×4 k-mesh, bands at 9 k-points): 4 s on 4 vCPUs (AMD EPYC).", "r²SCAN+rVV10+SOC single point with band energies (3 atoms, 4×4×4 k-mesh, with a search for the band edges over many further k-points): 3 s on 16 vCPUs (AMD EPYC).", "Together these used 2.5 vCPU-minutes."]}}